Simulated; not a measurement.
{"formula": "Pd0.75Rh0.25Si", "space_group": "Pnma", "property": "random alloy", "of": {"alloy": "Pd1-xRhxSi", "x": 0.25}, "method": {"name": "r²SCAN on a special quasirandom cell of 64 atoms, at 0 K and without the entropy of mixing", "program": "The DFT code, and icet 4.0 for the arrangement", "known_error": "We have no test on such alloys, and in our tests on eight alloys of two metals, the mixing energy missed the measured or fitted one by 17 meV per atom on average, and by 48 in Cu–Au."}, "notes": ["Neither end member was found to have moments, and the cell was calculated without spin.", "The formation energy is relative to fcc Pd (ferromagnetic in r²SCAN, unlike the real metal; the moments lower that metal by about 10 meV per Pd atom), fcc Rh and diamond Si."], "caution": "Some of these results are doubtful; see the notes after them.", "structure": {"cell": {"a": 5.562, "b": 3.385, "c": 6.153}, "sites": [[{"Pd": 0.75, "Rh": 0.25}, "4c", 0.0023, 0.25, 0.1935], ["Si", "4c", 0.1786, 0.25, 0.5708]], "relaxed_in": "r²SCAN", "starting_structure": "one between the relaxed PdSi and RhSi, both begun in the structure of PdSi, which is a measured one from the Crystallography Open Database"}, "values": {"mixing_energy_meV_per_atom": -19.3, "interaction_parameter_eV_per_shared_site": -0.205, "formation_energy_eV_per_atom": -0.613, "density_g_per_cm3": 7.66, "volume_Å3_per_atom": 14.48, "volume_above_vegards_law_percent": -0.1}, "ground_state": {"method": "r²SCAN", "program": "dft", "energy_above_hull_meV_per_atom": 0}, "notes_on_the_results": {"notes": ["Among measured and predicted phases the hull is of RhPdSi2 (Pmc2_1), Pd2Si (P-62m) and Si, and lies 16 meV per atom below the end members in this structure, from which the mixing energy is taken. The alloy lies below that hull.", "The mixing energy takes the end members on their usual meshes, and would be −20.2 meV per atom with them on the cell's own k-points. In our tests on small cells of metals, the k-points left errors of up to 4 meV per atom in the mixing energy.", "The structure is the supercell's average, in PdSi's symmetry, and the atoms lie up to 0.10 Å from its sites. A learned potential took the relaxation's first steps, and DFT finished it.", "Another structure of this formula, one built by analogy with a form of RhPd₃Ge₄, in space group Pm, lies 1 meV per atom above the crystal, which counts as a tie, and has nearly the same volume."]}, "run_times": {"this_property": ["r²SCAN single point, 5 runs (8 atoms): from 6 s (280 k-points, light settings) to 14 s (90 k-points, spin-polarised) on 4 vCPUs, summing to 52 s.", "r²SCAN relaxation (8 atoms, 320 k-points, 6 steps): 20 s on 4 vCPUs (Intel Xeon Platinum 8488C).", "r²SCAN single point with band energies (8 atoms, 400 k-points, bands at 315 k-points): 14 s on 4 vCPUs (Intel Xeon 6975P-C).", "The learned potential PET-MAD, first guess at the structure, which DFT may not use (8 atoms): 11 s on 4 vCPUs (AMD EPYC).", "r²SCAN single point, 8 runs (8 atoms): from 7 s (320 k-points, light settings) to 52 s (960 k-points) on 4 vCPUs (AMD EPYC), summing to 2.6 min.", "r²SCAN single point (64 atoms, 120 k-points): 3.1 min on 16 vCPUs (AMD EPYC).", "r²SCAN relaxation, 2 runs: 6 s (8 atoms, 360 k-points, 6 steps) and 3.9 min (64 atoms, 4×4×4 k-mesh, 5 steps) on 16 vCPUs (AMD EPYC).", "r²SCAN relaxation, 2 runs (8 atoms): 8 s (144 k-points, 2 steps) and 15 s (128 k-points, 7 steps) on 4 vCPUs (AMD EPYC).", "r²SCAN single point with band energies, 2 runs (8 atoms, 396 k-points): 8 s (bands at 345 k-points) and 13 s (bands at 1,081 k-points) on 16 vCPUs (AMD EPYC).", "r²SCAN single point with band energies, 2 runs (8 atoms, 396 k-points): 16 s (bands at 76 k-points) and 16 s (bands at 35 k-points) on 4 vCPUs (AMD EPYC).", "The learned potential PET-MAD, relaxations of the shaken end members, with the choice of their supercell (64 atoms): 23 s on 4 vCPUs (Intel Xeon).", "icet and the learned potential PET-MAD, search for a special quasirandom structure, and its relaxation to start DFT from (64 atoms): 35 s on 4 vCPUs (Intel Xeon).", "Together these used 2.4 vCPU-hours.", "Its runs, timed or not, include those on its pure end members."]}}